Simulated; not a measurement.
{"title": "HCl splitting its H–Cl bond, from starts over Al and NH, on bare AlN(10-10) (after 1 HCl)", "sort": "an anion's further protonation", "process": "chemical etching, by neutral molecules or atoms in a vacuum, with no ions, light or solvent", "equation": "*NH + HCl(g) → Cl (on 1 Al) + *NH–H", "notation": "A star marks an atom that is bound to the rest of the solid, a dot a dangling bond, and (g) one molecule or atom in the gas. A cation is written with every halogen that touches it, shared ones included, and without its other anions, so that isn't its valence.", "surface": "bare AlN(10-10). The surface had already been through *Al + *N + HCl(g) → *Al–Cl + *N–H. Each earlier step gave the lowest such product that a search found, whatever its barrier.", "molecules": ["HCl, hydrogen chloride"], "series": [{"series": "A molecule parts over two of the surface's atoms (the etchant: HCl; the proton's relay: none; the earlier steps: 1 × HCl on one anion; the atoms to which its halves are drawn: a cation and NH)", "what_changes": "the surface and its site", "here": "bare AlN(10-10); Al and NH"}, {"series": "A molecule parts over two of the surface's atoms (the etchant: HX; the proton's relay: none; the surface: bare AlN(10-10); the earlier steps: 1 × HX on one N; the atoms to which its halves are drawn: Al and NH)", "what_changes": "the halogen X", "here": "Cl"}], "method": {"slab": "The slab was cut from the bulk crystal, with 4 bilayers and a bare, relaxed back. The lowest 2 are held. For this record DFT relaxed all but the 48 held atoms of the slab's 98 (Al₄₈N₄₈HCl), in a periodic cell of 10.56 by 9.95 Å at 118° (0.93 nm²) that is 25 Å high. The cell's sides and the held atoms' places were set beforehand, with our DFT code, another plane-wave PAW code.", "dft": "Plane-wave PAW DFT in VASP 6.6.1, with a cutoff of 500 eV, the Γ point alone, Gaussian smearing of 0.01 eV and a dipole correction. Each gas is one molecule in a box, at the same cutoff. The PAW datasets are VASP's Al, Cl_h, H_GW and N_GW_new, whose projectors are applied in real space on slabs. Structures were converged on r²SCAN+rVV10's own forces, to 0.03 eV/Å unless a doubt says otherwise, by our optimiser, in which a learned potential only chooses the next point. Each energy is then a single point from a fresh start, with its total moment held at a whole number. Where a closed shell on a slab had orbitals that polarise easily, or a narrow gap, a start with opposed moments was tried too, and a triplet if that won, if the gap was narrow or, in r²SCAN+rVV10, if one atom had filled and empty levels close together. A molecule with a small gap was tried at other total moments. Other methods began from r²SCAN+rVV10's moments, and on a slab kept an open shell's total. The lowest state is given, and that search can miss a lower one. The values in HSE06-D3(BJ), rev-vdW-DF2 and RPBE are such single points on r²SCAN+rVV10's structures, and not those methods' own minima or saddles. RPBE has no dispersion term, so can put a state that dispersion binds, as it does a large adsorbed molecule, far too high. Short launches in RPBE start each run, seed its spins, and print the charges of r²SCAN+rVV10's orbitals, which they then hold still. Their energies and forces, of which VASP can warn, aren't used. HSE06's exact exchange is on VASP's coarser grid (PRECFOCK = Fast), which by an estimate puts about 1% of such cases off by 0.02 to 0.05 eV, or over 10% of a small value.", "search": "Paths were searched with the potential PET-MAD (PET-MAD-S 1.6, learned from r²SCAN without spin), with D3(BJ) added. From 6 choices of reacting atoms it relaxed 97 poses with the bonds half made, tried to climb from 8 of them to saddles, and drove the bonds from 10 other starts, and found 5 paths, repeats included. The choices were of these sorts: over two bonded atoms; over two atoms that aren't bonded. 3 of the lowest paths were then tried in DFT. The record gives one that runs downhill from the gas if there is one, and otherwise the lowest, preferring those without side reactions. Each saddle has a negative curvature in DFT, and was followed down on both sides. A lower path, or another reaction altogether, may exist. Any barrier between the gas and the path's start wasn't searched for in DFT. Beside those counts, a second search from 27 new starts, with another learned potential, offered DFT one further path. DFT also relaxed an adsorbed form that an earlier search had met on this surface, for this step or another. That gave the adsorbed complex.", "zero_point_terms": "They are harmonic, from the vibrations of 10 atoms at and around the reacting bonds, with all the others held. DFT's are from central differences of 0.03 Å, which soften the turning of an X–H, so that a free H₂'s or HF's reads up to about 200i cm⁻¹. "}, "known_errors": ["This sort of step hasn't been checked against measurements. Where 17 saddles from the same search were set against experiments, mostly for small molecules on silicon and metals, r²SCAN+rVV10's energy from the gas was off by 0.38 eV on average (70% of their mean size), and too low in 16. These checks, and any counts of repeated searches, are from calculations in our DFT code, another code. The quickest 26 of 28 steps that were searched afresh in both codes had the same sort of outcome, though in one a search found only a part of the path. Their r²SCAN+rVV10 barriers and other energies differed by a mean 0.018 eV (under 2%), and by at most 0.05 eV but for two reaction energies (0.13 and 0.28 eV), whose searches probably found different products. The other 2 weren't compared.", "In a random 44 steps with a whole barrier, a harder search from another seed moved that by a mean 0.04 eV (3%), and lowered no highest saddle by over 0.05 eV, but in two it found only a barrier 0.3 or 0.5 eV (5 or 48%) higher. Of eight with a partial or stray path, it lowered one by 1.05 eV (75% of those barriers' mean). Of 11 with no barrier, it gave a saddle in one. ", "Energies are electronic ones, extrapolated to no smearing, with no zero-point, thermal or entropy terms and no spin–orbit coupling. They hold for this slab and coverage, and the slab's size wasn't varied for this case.", "A surface that earlier steps prepared may not be in its lowest form. "], "reacting_bonds": {"mechanism_searched": "The molecule's Cl is drawn towards Al, but may end elsewhere. Its H goes to NH.", "site_and_mechanism": "over two bonded atoms", "bonds_to_form": ["N91–H100"], "bonds_to_break": ["Cl99–H100"], "pairs_that_the_search_drew_together": ["Al76–Cl99"], "bonds_free_to_break_or_stay": ["Al76–N91"]}, "outcome": "One saddle was found on the path.", "values": [{"quantity": "barrier", "definition": "The energy of the saddle less that of the adsorbed complex. The path itself starts 0.35 eV above the latter, and no barrier between those two was calculated.", "eV": {"r²SCAN+rVV10": 0.58, "HSE06-D3(BJ)": 0.57, "rev-vdW-DF2": 0.58, "RPBE": 0.58}, "agreement": "The slab's 3 methods with dispersion span 0.01 eV, or 2% of r²SCAN+rVV10's value.", "zero_point_term_to_add_eV": {"r²SCAN+rVV10": -0.03}}, {"quantity": "saddle's energy from the gas", "definition": "The energy of the saddle less that of the reactants apart. It's negative where the saddle lies below the gas's level.", "eV": {"r²SCAN+rVV10": -0.38, "HSE06-D3(BJ)": -0.38, "rev-vdW-DF2": -0.3, "RPBE": 0.19}, "agreement": "The slab's 3 methods with dispersion agree on the sign, and span 0.08 eV, or 21% of r²SCAN+rVV10's value. RPBE, without dispersion, has the opposite sign to r²SCAN+rVV10.", "zero_point_term_to_add_eV": {"r²SCAN+rVV10": 0.0}}, {"quantity": "reverse barrier", "definition": "The energy of the saddle less that of the path's end.", "eV": {"r²SCAN+rVV10": 1.94, "HSE06-D3(BJ)": 1.99, "rev-vdW-DF2": 1.81, "RPBE": 1.9}, "agreement": "The slab's 3 methods with dispersion span 0.18 eV, or 9% of r²SCAN+rVV10's value.", "zero_point_term_to_add_eV": {"r²SCAN+rVV10": -0.17}}, {"quantity": "adsorption energy", "definition": "The energy of the adsorbed complex less that of the reactants apart. It's negative where the gas binds, before it reacts. Only places near the reacting sites were searched.", "eV": {"r²SCAN+rVV10": -0.96, "HSE06-D3(BJ)": -0.96, "rev-vdW-DF2": -0.88, "RPBE": -0.39}, "agreement": "The slab's 3 methods with dispersion agree on the sign, and span 0.08 eV, or 8% of r²SCAN+rVV10's value. RPBE, without dispersion, has the same sign as r²SCAN+rVV10.", "zero_point_term_to_add_eV": {"r²SCAN+rVV10": 0.03}}, {"quantity": "reaction energy", "definition": "The energy of the path's end less that of the reactants apart. It's negative where the step releases energy. The product is the minimum in which this path ends, and may not be the lowest.", "eV": {"r²SCAN+rVV10": -2.32, "HSE06-D3(BJ)": -2.37, "rev-vdW-DF2": -2.11, "RPBE": -1.71}, "agreement": "The slab's 3 methods with dispersion agree on the sign, and span 0.26 eV, or 11% of r²SCAN+rVV10's value. RPBE, without dispersion, has the same sign as r²SCAN+rVV10.", "zero_point_term_to_add_eV": {"r²SCAN+rVV10": 0.16}}], "rate_constants": {"about": "log₁₀ of rates in s⁻¹ over one saddle at one site, by harmonic transition-state theory. Each takes its method's energies, and r²SCAN+rVV10's quantum vibrations of the atoms that the zero-point terms cover, with those under 50 cm⁻¹ raised to that. The spread is that of the methods with dispersion. It isn't the whole error, since tunnelling, other paths, anharmonic motion and the other atoms' entropy are left out. None is given where a barrier is too low for the theory, or from a molecule that the method binds by under 3kT. They haven't been checked against measurements, and aren't rates of growth or etching.", "tables": [{"of": "From the gas over the saddle. It's for a free site and an ideal gas at 1 Torr, and holds while adsorbed molecules mostly desorb again. None is given where they would mostly fill the site.", "rates": [{"celsius": 600, "log10_per_second": {"r²SCAN+rVV10": null, "HSE06-D3(BJ)": null, "rev-vdW-DF2": 4.7, "RPBE": 1.8}}]}, {"of": "From the adsorbed complex over the saddle. The molecule can desorb instead, so this doesn't rank gases by how readily they react.", "rates": [{"celsius": 25, "log10_per_second": {"r²SCAN+rVV10": 3.6, "HSE06-D3(BJ)": 3.7, "rev-vdW-DF2": 3.6, "RPBE": 3.5}, "spread_in_decades": 0.1}, {"celsius": 250, "log10_per_second": {"r²SCAN+rVV10": 7.8, "HSE06-D3(BJ)": 7.8, "rev-vdW-DF2": 7.8, "RPBE": 7.7}, "spread_in_decades": 0.0}, {"celsius": 600, "log10_per_second": {"r²SCAN+rVV10": 10.0, "HSE06-D3(BJ)": 10.0, "rev-vdW-DF2": 10.0, "RPBE": 10.0}, "spread_in_decades": 0.0}]}, {"of": "Backwards from the path's end over the saddle.", "rates": [{"celsius": 25, "log10_per_second": {"r²SCAN+rVV10": -17.2, "HSE06-D3(BJ)": -18.0, "rev-vdW-DF2": -15.0, "RPBE": -16.6}, "spread_in_decades": 3.0}, {"celsius": 250, "log10_per_second": {"r²SCAN+rVV10": -4.2, "HSE06-D3(BJ)": -4.6, "rev-vdW-DF2": -2.9, "RPBE": -3.8}, "spread_in_decades": 1.7}, {"celsius": 600, "log10_per_second": {"r²SCAN+rVV10": 2.8, "HSE06-D3(BJ)": 2.6, "rev-vdW-DF2": 3.6, "RPBE": 3.1}, "spread_in_decades": 1.0}]}]}, "notes": ["A separate search over sites and conformers found no product of this equation alone that lies more than 0.05 eV below this path's."], "states": {"about": "All of these are r²SCAN+rVV10's, unless a key names another method. An atom's number is its place in the cell, and a bonded neighbour is any atom within about 1.3 times the sum of the covalent radii, which at a saddle can be a mere contact. Energies count from the surface before the step, with any arriving gas far away. An imaginary wavenumber is from DFT's curvature along a direction that the optimiser's model gave, so its size is roughly a lower limit. Stiff vibrations are the harmonic ones above 1300 cm⁻¹, of the atoms around the reacting bonds alone. A slab's gap and edges are those of the whole thin slab at its k-points, surface states and underside included, so they aren't the material's own. Where a molecule has no bound empty level, its LUMO is a state of its box. The dipole is the whole cell's, and is positive where its positive end is on top. Bader's charges are from VASP's smooth valence density, in basins that critic2 found, and in tests lay up to 0.23 e from those of our DFT code (about 6% of Si's, and 10% of H's). ", "in_order": [{"state": "the surface before the step", "is": "a minimum", "lengths_Å": {"Al76–N91": 1.88}, "stiff_vibrations_per_cm": [3416], "bonded_neighbours_Å": {"Al76": "N93 1.81, N91 1.88, N82 1.89, N69 1.91", "N91": "H98 1.02, Al74 1.88, Al76 1.88, Al85 1.91"}, "bader_charges_e": {"Al76": 2.41, "N91": -2.04}, "gap_eV": {"r²SCAN+rVV10": 3.01, "HSE06-D3(BJ)": 3.78}, "band_edges_from_the_vacuum_eV": {"r²SCAN+rVV10": {"highest_filled": -6.24, "lowest_empty": -3.24}, "HSE06-D3(BJ)": {"highest_filled": -6.76, "lowest_empty": -2.98}}, "dipole_e_Å": -0.29}, {"state": "the arriving gas", "is": "a molecule of HCl", "lengths_Å": {"Cl99–H100": 1.28}, "stiff_vibrations_per_cm": [2979], "bonded_neighbours_Å": {"Cl99": "H100 1.28", "H100": "Cl99 1.28"}, "bader_charges_e": {"Cl99": -0.3, "H100": 0.3}, "homo_lumo_gap_eV": {"r²SCAN+rVV10": 7.79, "HSE06-D3(BJ)": 8.3}}, {"state": "the adsorbed complex", "is": "a minimum off the path, the lowest that was found with the gas whole, which may lie at another site", "energy_eV": -0.96, "lengths_Å": {"Cl99–H100": 1.41, "Cl99–Al87": 2.37, "H100–Cl97": 1.78}, "stiff_vibrations_per_cm": [1557, 3428], "bonded_neighbours_Å": {"Al87": "N93 1.79, N81 1.87, N83 1.87, Cl99 2.37", "Cl97": "Al85 2.23", "Cl99": "H100 1.41, Al87 2.37", "H100": "Cl99 1.41"}, "bader_charges_e": {"Al87": 2.39, "Cl97": -0.73, "Cl99": -0.55, "H100": 0.42, "sum over the atoms from the gas": -0.13}, "gap_eV": {"r²SCAN+rVV10": 3.0, "HSE06-D3(BJ)": 3.77}, "dipole_e_Å": -0.03, "other_bonds_since_the_reactants": "Al87–Cl99 formed"}, {"state": "the path's start", "is": "a minimum", "energy_eV": -0.61, "lengths_Å": {"N91–H100": 3.09, "Cl99–H100": 1.29, "Al76–Cl99": 4.19, "Al76–N91": 1.88}, "other_bonds_since_the_reactants": "Al86–Cl99 formed"}, {"state": "the saddle", "is": "a saddle", "energy_eV": -0.38, "lengths_Å": {"N91–H100": 1.68, "Cl99–H100": 1.39, "Al76–Cl99": 3.7, "Al76–N91": 1.92}, "angles_deg": {"Cl99–H100–N91": 174, "Al76–N91–H100": 95}, "imaginary_wavenumber_per_cm": 203, "stiff_vibrations_per_cm": [1823, 3261], "bonded_neighbours_Å": {"Al76": "N93 1.81, N82 1.89, N69 1.91, N91 1.92", "N91": "H98 1.03, Al76 1.92, Al74 1.92, Al85 2.01", "Cl99": "H100 1.39, Al86 2.36", "H100": "Cl99 1.39"}, "bader_charges_e": {"Al76": 2.41, "N91": -2.0, "Cl99": -0.51, "H100": 0.4, "sum over the atoms from the gas": -0.12}, "gap_eV": {"r²SCAN+rVV10": 2.89, "HSE06-D3(BJ)": 3.66}, "dipole_e_Å": -0.2, "other_bonds_since_the_reactants": "Al86–Cl99 formed"}, {"state": "the path's end", "is": "a minimum", "energy_eV": -2.32, "lengths_Å": {"N91–H100": 1.03, "Cl99–H100": 2.23, "Al76–Cl99": 3.98, "Al76–N91": 1.89}, "stiff_vibrations_per_cm": [1605, 3244, 3414], "bonded_neighbours_Å": {"Al76": "N93 1.81, N91 1.89, N82 1.90, N69 1.91", "N91": "H98 1.02, H100 1.03, Al76 1.89, Al74 1.89", "Cl99": "Al86 2.16", "H100": "N91 1.03"}, "bader_charges_e": {"Al76": 2.41, "N91": -1.76, "Cl99": -0.82, "H100": 0.46, "sum over the atoms from the gas": -0.36}, "gap_eV": {"r²SCAN+rVV10": 3.21, "HSE06-D3(BJ)": 3.98}, "dipole_e_Å": -0.49, "other_bonds_since_the_reactants": "Al85–N92 and Al86–Cl99 formed, and Al85–N91 parted"}]}, "structures": {"about": "Positions in Å of the reacting groups and the atoms that hold them, with the vacuum along +z. The minima and saddles are r²SCAN+rVV10's. The slab is periodic in its plane, so two bonded atoms may be printed a cell apart.", "the path's start": "N69 3.00 0.94 12.21; Al74 -0.04 -0.03 14.02; Al76 2.78 1.48 14.02; N82 1.85 3.11 14.01; Al85 2.56 -1.49 14.91; Al86 0.13 3.05 14.70; N91 1.66 0.19 14.81; N93 4.38 1.66 14.86; H98 1.55 0.40 15.80; Cl99 0.32 2.67 17.20; H100 0.90 1.55 17.48", "the saddle": "N69 2.99 0.94 12.23; Al74 -0.04 -0.03 14.05; Al76 2.79 1.48 14.05; N82 1.83 3.11 14.01; Al85 2.61 -1.58 14.89; Al86 0.11 3.09 14.75; N91 1.66 0.19 14.91; N93 4.39 1.66 14.87; H98 1.77 0.00 15.92; Cl99 0.56 2.24 16.91; H100 1.08 1.27 16.06", "the path's end": "N69 2.99 0.95 12.25; Al74 -0.07 0.03 14.05; Al76 2.75 1.54 14.05; N82 1.78 3.17 14.02; Al85 3.02 -2.35 15.02; Al86 0.08 3.15 14.91; N91 1.52 0.45 14.99; N93 4.37 1.66 14.85; H98 1.94 -0.33 15.49; Cl99 0.33 2.67 17.00; H100 1.22 1.01 15.80"}, "run_times": ["search for the lowest product with the learned potential PET-MAD and D3(BJ), 2 runs (98 to 100 atoms): 215 to 237 s each on 16 vCPUs (AMD EPYC, Intel Xeon).", "r²SCAN+rVV10 relaxation in VASP, with the learned potential PET-MAD choosing the steps, 3 runs (96 to 98 atoms): 227 to 333 s each on 16 vCPUs (AMD EPYC).", "r²SCAN+rVV10 single point in VASP, after a rough start in RPBE, 11 runs (96 to 100 atoms): 147 to 271 s each on 32 vCPUs (AMD EPYC, Intel Xeon).", "r²SCAN+rVV10 relaxation of a molecule in VASP, with the learned potential PET-MAD choosing the steps (2 atoms): 57 s on 8 vCPUs (AMD EPYC).", "r²SCAN+rVV10 single point of a molecule in VASP, after a rough start in RPBE (2 atoms): 91 s on 8 vCPUs (AMD EPYC).", "relaxations with the learned potential PET-MAD and D3(BJ) (98 atoms): 84 s on 8 vCPUs (Intel Xeon).", "search for the step's paths with the learned potential PET-MAD and D3(BJ) (100 atoms): 1,858 s on 16 vCPUs (AMD EPYC).", "starts for a second search with the learned potential PET-MAD and D3(BJ) (100 atoms): 209 s on 8 vCPUs (AMD EPYC).", "searches for saddles and their ends with a learned potential, and not DFT (100 atoms): 54 s on one shared H100.", "single points on a second search's paths with the learned potential PET-MAD and D3(BJ) (100 atoms): 29 s on 4 vCPUs (Intel Xeon).", "r²SCAN+rVV10 relaxation in VASP, with the learned potential PET-MAD choosing the steps, 5 runs (98 to 100 atoms): 146 to 543 s each on 32 vCPUs (AMD EPYC, Intel Xeon).", "r²SCAN+rVV10 search for saddles and their ends in VASP, with the learned potential PET-MAD choosing the steps (100 atoms): 1,286 s on 32 vCPUs (AMD EPYC).", "rev-vdW-DF2 single point of a molecule in VASP, after a rough start in RPBE (2 atoms): 48 s on 8 vCPUs (AMD EPYC).", "RPBE single point of a molecule in VASP, after a rough start in RPBE (2 atoms): 26 s on 8 vCPUs (AMD EPYC).", "HSE06-D3(BJ) single point of a molecule in VASP, after a rough start in RPBE (2 atoms): 37 s on 8 vCPUs (AMD EPYC).", "rev-vdW-DF2 single point in VASP, after a rough start in RPBE, 4 runs (98 to 100 atoms): 95 to 256 s each on 16 vCPUs (AMD EPYC, Intel Xeon).", "RPBE single point in VASP, after a rough start in RPBE, 4 runs (98 to 100 atoms): 69 to 153 s each on 16 vCPUs (AMD EPYC).", "HSE06-D3(BJ) single point in VASP, after a rough start in RPBE, 4 runs (98 to 100 atoms): 263 to 386 s each on 32 vCPUs (AMD EPYC, Intel Xeon).", "r²SCAN+rVV10 force constants by finite differences in VASP, 4 runs (98 to 100 atoms): 2,119 to 2,589 s each on 32 vCPUs (AMD EPYC).", "r²SCAN+rVV10 force constants by finite differences in VASP (2 atoms): 359 s on 8 vCPUs (AMD EPYC)."]}